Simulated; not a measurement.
{"formula": "Ba2RhSn", "space_group": "R3m", "property": "one free layer's structure and bands, and the energy to peel it off the crystal", "method": {"name": "r²SCAN+rVV10", "program": "dft", "known_error": "Layers with moments or a Hubbard U are all but untested against measurement, and in our tests of r²SCAN+rVV10 on others its exfoliation energies lay within the wide scatter of measurements for three crystals and 35% under the one measurement for a fourth, and of gapless layers only graphene has been compared, whose work function it put 0.3 eV too low."}, "notes": ["The layer's values leave out spin–orbit coupling.", "The free layer keeps the order of spins that it has within the crystal, though the crystal as a whole is antiferromagnetic, and no other was tried.", "r²SCAN can give a metal moments that the real one lacks, so the layer's may be false, and so may the bands that it has with them.", "The layer was relaxed with about 14 Å of vacuum between its images, keeping its symmetry, and wasn't tested for distortions or unstable vibrations. Its cell is converged to about 0.3% by its stress, with any steps made between relaxations in fixed cells.", "The space group and the ground state are the bulk crystal's, as are the sizes of the errors in the later notes, though their warnings about the method hold for the layer too.", "The remaining notes are on the crystal's structure and ground state.", "r²SCAN+rVV10 can give a metal moments that are too large, or that the real one lacks, and can choose the wrong order."], "caution": "Some of these results are doubtful; see the notes after them.", "structure": {"free_layer": {"layer_group_in_its_standard_setting": "p-6m2", "cell": {"a": 4.69, "b": 4.69, "gamma": 120.0}, "columns": ["element", "x", "y", "height_Å", "moment_within_its_sphere_μB"], "atoms": [["Ba", 0.0, 0.0, -2.065, -0.02], ["Ba", 0.0, 0.0, 2.065, -0.02], ["Rh", 0.3333, 0.6667, 0.0, -0.22], ["Sn", 0.6667, 0.3333, 0.0, -0.04]], "relaxed_in": "r²SCAN+rVV10"}, "bulk_crystal": {"cell": {"a": 4.63, "c": 26.32}, "sites": [["Ba", "3a", 0, 0, 0], ["Ba", "3a", 0, 0, 0.1646], ["Rh", "3a", 0, 0, 0.4162], ["Sn", "3a", 0, 0, 0.7489]], "relaxed_in": "r²SCAN+rVV10", "starting_structure": "a calculated one from the Alexandria database"}}, "values": {"exfoliation_energy_meV_per_Å2": 28.4, "exfoliation_energy_meV_per_atom": 132, "layer_band_gap_eV": 0.0, "layer_states_at_fermi_level_per_eV_per_atom": 0.71, "layer_work_function_eV": 2.47, "layer_magnetic_order": "ferromagnetic", "layer_net_moment_μB_per_formula_unit": 0.47, "layer_thickness_between_outermost_nuclei_Å": 4.13, "layer_strain_when_freed_percent": 1.3, "layer_spacing_in_the_crystal_Å": 8.77, "shortest_contact_between_layers_Å": 5.18}, "ground_state": {"method": "r²SCAN+rVV10", "program": "dft", "energy_above_hull_meV_per_atom": 111, "magnetic_order": "antiferromagnetic"}, "notes_on_the_results": {"notes": ["Those differ slightly, which adds to the error of any difference between the runs, and can by itself fail a check.", "The shortest contact between the crystal's layers is Ba–Ba, which may be partly a chemical bond, unlike those in the van der Waals crystals of our tests.", "The remaining notes are on the crystal's structure and ground state.", "The crystal's relaxation began in space group Cm with 4 atoms in the primitive cell, and ended within 0.03 Å of the higher symmetry of space group R3m.", "Relaxing the crystal in its magnetic order failed or led to another order, so its structure is not its own minimum."]}, "run_times": {"this_property": ["r²SCAN+rVV10 single point, 3 runs (8 atoms, 672 k-points, spin-polarised): 67 s to 2.0 min each on 16 vCPUs (AMD EPYC), summing to 4.7 min.", "r²SCAN+rVV10 single point (8 atoms, 84 k-points, spin-polarised, cell with vacuum): 8.3 min on 16 vCPUs (AMD EPYC).", "r²SCAN+rVV10 single point (4 atoms, 144 k-points, spin-polarised, cell with vacuum): 82 s on 4 vCPUs (AMD EPYC).", "r²SCAN+rVV10 relaxation in a fixed cell, 4 runs (8 atoms, 84 k-points, spin-polarised, cell with vacuum): from 4.6 min (3 steps) to 8.2 min (4 steps) on 16 vCPUs (AMD EPYC), summing to 24 min.", "r²SCAN+rVV10 single point with band energies (4 atoms, 144 k-points, bands at 78 k-points, spin-polarised, cell with vacuum): 50 s on 16 vCPUs (AMD EPYC).", "Together these used 10 vCPU-hours."]}}